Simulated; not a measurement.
{"formula": "ThHf2N4", "space_group": "Cmcm", "property": "electric field gradients and quadrupole couplings", "method": {"name": "r²SCAN", "program": "dft", "known_error": "In our tests on 74 crystals, 83 quadrupole couplings of various elements lay typically 10% from the measured ones, and within 25% four times in five, though small ones can be far off."}, "notes": ["The gradients are for atoms at rest. Vzz is the tensor's principal value of largest size. A coupling is the size of eQVzz/h, for the isotope's tabulated quadrupole moment Q (Stone, IAEA, INDC(NDS)-0833, 2021). A site's number counts its element's sites in the structure's order.", "Spin–orbit coupling is left out, which can move the gradients at and beside Th and Hf. In our tests it moved some heavy elements' by next to nothing, and Bi's in Bi₂Se₃ by over half.", "We haven't compared a gradient at Th with measurement, so the known error doesn't cover it."], "caution": "Some of these results are doubtful; see the notes after them.", "values": {"sites": {"Th": {"Vzz_1e21_V_per_m2": 29.8, "asymmetry": 0.27, "isotope": "229Th", "quadrupole_coupling_size_MHz": 2244, "highest_NQR_line_MHz": 664}, "Hf": {"Vzz_1e21_V_per_m2": -14.1, "asymmetry": 0.58, "isotope": "177Hf", "quadrupole_coupling_size_MHz": 1149, "highest_NQR_line_MHz": 238}, "N1": {"Vzz_1e21_V_per_m2": -1.61, "asymmetry": 0.52, "Vzz_axis": "at 46° to its shortest bond (to Hf)", "isotope": "14N", "quadrupole_coupling_size_MHz": 0.797, "highest_NQR_line_MHz": 0.701}, "N2": {"Vzz_1e21_V_per_m2": -1.13, "asymmetry": 0.88, "Vzz_axis": "along a", "isotope": "14N", "quadrupole_coupling_size_MHz": 0.561, "highest_NQR_line_MHz": 0.544}, "N3": {"Vzz_1e21_V_per_m2": -1.49, "asymmetry": 0.25, "Vzz_axis": "towards a neighbouring Hf", "isotope": "14N", "quadrupole_coupling_size_MHz": 0.738, "highest_NQR_line_MHz": 0.6}}}, "structure": {"cell": {"a": 3.259, "b": 10.634, "c": 10.735}, "sites": [["Th", "4c", 0, 0.1096, 0.25], ["Hf", "8f", 0, 0.3661, 0.067], ["N", "4a", 0, 0, 0], ["N", "4c", 0, 0.4514, 0.25], ["N", "8f", 0, 0.2666, 0.6119]], "relaxed_in": "r²SCAN", "starting_structure": "a calculated one from the Open Quantum Materials Database"}, "ground_state": {"method": "r²SCAN", "program": "dft", "energy_above_hull_meV_per_atom": 0, "magnetic_order": "none"}, "notes_on_the_results": {"notes": ["By Löwdin's projections, N1's p orbital along the axis of Vzz holds 1.46 electrons, and the two across it 1.40 each on average; N2's p orbital along the axis of Vzz holds 1.40 electrons, and the two across it 1.39 each on average; N3's p orbital along the axis of Vzz holds 1.45 electrons, and the two across it 1.39 each on average. These counts move charge from anions to cations, so they compare only between sites with like neighbours, and to about 0.03 electron. In our tests an imbalance of under 0.2 electron followed the gradient poorly.", "At Th and Hf, a coarser mesh of k-points may change the gradient by up to a quarter, or by 0.04 × 10²¹ V/m² where it is small.", "Where the asymmetry is near 1, Vzz's sign and axis say little.", "The remaining notes are on the crystal's structure and ground state.", "The ground state's bands, in r²SCAN, touch or overlap only slightly, and that functional can close a real gap."]}, "run_times": {"this_property": ["r²SCAN single point with electric field gradients, 2 runs (14 atoms): 7 s (450 k-points) and 31 s (960 k-points) on 16 vCPUs.", "r²SCAN single point (14 atoms, 450 k-points): 12 s on 16 vCPUs (AMD EPYC).", "Together these used 13 vCPU-minutes."]}}